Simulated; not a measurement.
{"formula": "FeCl2", "space_group": "C2/m", "property": "a calculation that gave no result", "of": "the electronic and static permittivities, Born charges and optical vibrations at Γ", "method": {"name": "the dielectric response, starting from the crystal as relaxed in PBE+U (U = 3.5 eV on Fe)", "program": "our DFT code", "in_general": "Perturbation theory gives the electronic permittivity and, except in most magnets, the Born charges. Where it can't take the ground state's functional, another stands in. Harmonic vibrations give the ions' part. Against measurements, r²SCAN's electronic permittivity was typically 5% off (HSE06's 2%), at worst 31% high or 66% low, and the top frequency 3%. Across 120 crystals, r²SCAN's static permittivity was typically 4% off below 20, and 21% above. Our DFT code gives the electrons' response and force constants. A repeat uses VASP. Our own scripts take slopes where runs give only forces or Berry phases, impose symmetry and sum rules, find the modes, and apply Gonze and Lee's formulas."}, "notes": ["Its times may leave out other runs that it had begun."], "structure": {"cell": {"a": 6.404, "b": 3.599, "c": 7.161, "beta": 108.38}, "sites": [["Fe", "2a", 0, 0, 0], ["Cl", "4i", 0.2626, 0, 0.7971]], "relaxed_in": "PBE+U (U = 3.5 eV on Fe)", "starting_structure": "a calculated one from the Materials Project"}, "notes_on_the_results": {"notes": ["The electrons, or their response, did not reach self-consistency."]}, "run_times": {"this_calculation": ["Our DFT code, PBE+U DFPT Γ-point phonons, permittivity and Born charges with their ground state, with its SCF unconverged, 2 runs (12 atoms, 48 k-points, spin-polarised): 29 min to 2.1 h each on 16 vCPUs."]}}